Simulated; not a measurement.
{"molecule": "SiF4(thf)", "what": "The cross section and rate for the ionisation of tetrafluoro(tetrahydrofuran)silicon by electrons, with its polarisability, in the gas", "formula": "C4H8F4OSi", "ligands": {"thf": "tetrahydrofuran"}, "about": "Each species is calculated as one molecule in vacuum, in its lowest form found. Molecules are chosen to fill series, and some have never been made.", "series": ["The ions of MF4(thf), in the gas", "The ions of SiF4L (L neutral), in the gas"], "method": {"structure": "The lowest form found of the neutral, a singlet, from starts that the learned potential OrbMol-v2 proposed. It was relaxed in ωB97X-D3(BJ), in PySCF.", "cross_section": "The binary-encounter-Bethe (BEB) model of Kim and Rudd (Phys. Rev. A 50, 3954), a formula with no fitted constant, on the binding and kinetic energies of Hartree–Fock orbitals from PySCF 2.15.1. Those are in def2-TZVP. The level with the largest share (97%) of the orbital that ωB97X-D3(BJ)'s ion lacks is moved to ωB97M-V's vertical ionisation energy, as is any that lies above that, and the others keep Hartree–Fock's energies, which are often too deep. The rates depend strongly on those levels, so they're rougher than the peak. It's the total over all the ions that a collision gives, but leaves out excitation followed by autoionisation. Orbitals of like energies are listed together. Atoms beyond Ne have that basis uncontracted, and SBKJC core potentials, after Huo and Kim (Chem. Phys. Lett. 319, 576). Ionisation from those cores is left out.", "on_G₀W₀'s_levels": "The same sum, on ωB97X-D3(BJ)'s orbitals in that basis, with their binding energies from PySCF's G₀W₀ (density-fitted, by analytic continuation), and with no level moved. Each estimates a band of the photoelectron spectrum, without spin–orbit coupling, though beyond about 20 eV a real band often breaks up into satellites. Levels that DFT puts deeper than 40 eV only keep DFT's energies, and are marked so. A level's make-up is Löwdin's, in the free atoms' orbitals.", "dipole_and_polarisability": "ωB97M-V without its VV10 term, in PySCF, with all electrons in x2c-TZVPPall and diffuse functions. The polarisability is the electronic part alone, from the dipole in small static fields."}, "checks_against_measurements": ["On 13 measured peak cross sections of main-group molecules (etchants, CO2 and halides of Si, Ga, Ge and Sn), BEB on Hartree–Fock's levels is off by a mean of 1.54 Å² (20.6%), and it misses the limits that were set beforehand (20% in values, 50% in their differences, and 85% of those with the right sign). Its mean signed error is -9.8%, and its largest is 3.71 Å². Its differences between related molecules are 38% off, and 10 of the 11 that are clearly not zero have the right sign. On those 13, BEB on G₀W₀'s levels is off by 22.7%, and misses the limits too. On 7 more (alcohols, oxides of nitrogen and C2H2), which are too few to judge, the two are off by 12.5% and 20.6%, or 16.1% and 19.5% with a rough value for SiMe4.", "The rates, and the cross sections away from the peak, aren't checked.", "On 240 measured photoelectron bands up to 20 eV, of 50 small closed-shell molecules with no metal (matched in order), G₀W₀ is off by a mean of 0.24 eV (1.6%) and at most 1.0 eV, which passes the limit of 3% that was set beforehand. On 58 measured first bands of closed shells, many with heavy atoms, G₀W₀ is off by a mean of 0.15 eV (1.3%) and at most 0.5 eV, which passes the limit of 3% that was set beforehand. Radicals' aren't checked.", "On 16 measured polarisabilities (of hydrides, halides, three metallocenes and OsO4), ωB97M-V is off by a mean of 0.31 Å³ (3.6%), which passes the limit of 6% that was set beforehand, as do its trends. It had no case like this one, so this counts as unchecked."], "vertical_ionisation_energy_eV": {"ωB97M-V": 10.9, "PBE0-D3(BJ)": 10.72, "r²SCAN-D4": 10.54, "B2GP-PLYP-D3(BJ)": 11.04}, "Hartree–Fock_orbitals_[binding_eV,kinetic_eV,electrons]": [[12.7, 52.1, 2, "moved to the ionisation energy"], [13.3, 30.6, 2], [13.8, 38.1, 2], [14.1, 36.4, 2], [14.5, 51.4, 2], [15.7, 37.3, 2], [16.5, 47.2, 2], [16.9, 81.7, 4], [17.5, 49.3, 2], [17.6, 79.9, 4], [18.6, 79.4, 6], [18.7, 65.6, 4], [19.5, 42.3, 2], [20.2, 75.5, 4], [20.5, 57.6, 2], [22.2, 65.9, 2], [22.6, 38.5, 2], [23.3, 42.7, 2], [27.7, 39.9, 2], [29.4, 40.0, 2], [38.7, 66.7, 2], [42.6, 105.0, 2], [43.8, 101.5, 6], [306.8, 436.0, 8], [560.7, 794.4, 2], [715.5, 1013.3, 8]], "BEB_cross_section_Å²": {"12 eV": 0.0861, "15 eV": 0.579, "20 eV": 2.68, "30 eV": 7.87, "50 eV": 13.4, "70 eV": 15.4, "100 eV": 16.0, "200 eV": 14.0, "500 eV": 8.86, "1000 eV": 5.54}, "its_peak": {"eV": 98, "Å²": 16.0}, "BEB_rate_coefficient_for_Maxwellian_electrons_m³_per_s": {"kT = 2 eV": {"value": 9.4e-17, "with_the_methods'_highest_and_lowest_ionisation_energies": [9e-17, 1.1e-16]}, "kT = 3 eV": {"value": 1.1e-15, "with_the_methods'_highest_and_lowest_ionisation_energies": [1.1e-15, 1.2e-15]}, "kT = 5 eV": {"value": 1e-14, "with_the_methods'_highest_and_lowest_ionisation_energies": [1e-14, 1.1e-14]}, "kT = 10 eV": {"value": 7.5e-14, "with_the_methods'_highest_and_lowest_ionisation_energies": [7.5e-14, 7.6e-14]}}, "on_G₀W₀'s_levels": {"G₀W₀_levels_[binding_eV,kinetic_eV,electrons,make-up]": [[11.3, 57.3, 2, "62% O 2p, 20% H 1s"], [12.7, 31.4, 2, "50% C 2p, 48% H 1s"], [12.9, 50.3, 2, "51% C 2p, 25% O 2p"], [13.2, 39.5, 2, "74% C 2p"], [13.3, 50.1, 2, "56% C 2p"], [14.8, 88.5, 4, "96% F 2p"], [15.0, 53.7, 2, "36% C 2p, 32% F 2p"], [15.4, 70.9, 4, "66% F 2p"], [15.6, 60.7, 2, "50% F 2p, 26% C 2p"], [16.4, 79.3, 6, "92% F 2p"], [16.5, 64.8, 2, "70% F 2p"], [16.6, 43.4, 2, "41% C 2p, 21% H 1s"], [17.1, 66.1, 2, "64% F 2p"], [17.9, 32.3, 2, "54% C 2p"], [18.2, 76.0, 4, "88% F 2p"], [18.5, 46.9, 2, "29% F 2p, 26% C 2p"], [20.1, 65.1, 2, "65% F 2p"], [20.4, 39.8, 2, "30% C 2p, 28% C 2s"], [20.9, 42.2, 2, "30% C 2s, 26% C 2p"], [24.6, 41.3, 2, "53% C 2s, 21% H 1s"], [25.6, 41.5, 2, "54% C 2s"], [32.9, 66.7, 2, "57% O 2s"], [37.3, 105.2, 6, "88% F 2s"], [38.3, 94.5, 2, "80% F 2s"], [280.8, 435.5, 8, "99% C 1s", "DFT's"], [524.3, 793.8, 2, "100% O 1s", "DFT's"], [673.6, 1012.8, 8, "100% F 1s", "DFT's"]], "BEB_cross_section_Å²": {"12 eV": 0.0444, "15 eV": 0.746, "20 eV": 3.75, "30 eV": 9.77, "50 eV": 15.8, "70 eV": 17.9, "100 eV": 18.4, "200 eV": 15.8, "500 eV": 9.94, "1000 eV": 6.2}, "its_peak": {"eV": 94, "Å²": 18.4}, "BEB_rate_coefficient_for_Maxwellian_electrons_m³_per_s": {"kT = 2 eV": 1.2e-16, "kT = 3 eV": 1.5e-15, "kT = 5 eV": 1.4e-14, "kT = 10 eV": 9.3e-14}, "agreement": "Its first level, at 11.33 eV, is 4% above ωB97M-V's vertical ionisation energy. Its peak is 15% above that on Hartree–Fock's levels, and its rate at kT = 3 eV is 31% above theirs."}, "in_ωB97M-V": {"dipole_moment_D": 5.2, "mean_polarisability_Å³": 11.0}, "atoms_in_ωB97X-D3(BJ)_Å": "Si 0.000 0.000 0.000; F 0.895 -1.201 -0.514; F -0.170 1.263 -0.940; F -1.453 -0.649 -0.126; F 0.052 0.291 1.560; C 4.265 1.153 0.836; C 3.642 2.554 0.628; C 2.137 2.285 0.537; O 2.039 0.909 0.129; C 3.060 0.208 0.859; H 4.845 1.080 1.767; H 4.938 0.899 0.004; H 3.871 3.245 1.452; H 4.012 3.011 -0.301; H 1.639 2.400 1.515; H 1.609 2.889 -0.211; H 2.700 0.027 1.887; H 3.224 -0.754 0.358", "run_times": ["ωB97X-D3(BJ) relaxations of a neutral species, with its vibrations, and its single points in four functionals and with spin–orbit coupling, and its ions at that structure, its Hartree–Fock orbitals and its dipole in small fields, in PySCF (18 atoms): 1,259 s on 8 vCPUs (AMD EPYC).", "ωB97X-D3(BJ) single points of a neutral and its cation, with the neutral's Hartree–Fock orbitals and G0W0 levels, in PySCF (18 atoms): 296 s on 8 vCPUs (AMD EPYC)."]}